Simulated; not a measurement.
{"formula": "Cs3Rb2BaBr6", "space_group": "C2/m", "property": "Bader charges", "method": {"name": "r²SCAN+rVV10, with Bader's analysis of the density", "program": "our DFT code", "known_error": "In our tests on over 100 crystals, our DFT code's and VASP's mean charges of an element differed by 0.01 e in the median, and by about 0.3 e at most, in perchlorates, where our DFT code's match a calculation with all the electrons."}, "notes": ["Sites are numbered by element in the order of the structure's list, and are given only where an element's atoms differ by 0.05 e or more.", "A Bader charge is not an oxidation state: in a salt it's usually smaller, and in an alloy it also counts how the atoms share the space.", "Our own script averages the atoms' charges, and gives any maximum of the density on a bond between two like atoms of a non-metal or metalloid to those atoms.", "Electrons between the atoms, as in an electride, count as an atom's unless the density has a maximum there."], "structure": {"cell": {"a": 21.67, "b": 4.877, "c": 10.04, "beta": 104.34}, "sites": [["Cs", "2a", 0, 0, 0], ["Cs", "4i", 0.3306, 0, 0.667], ["Rb", "4i", 0.3331, 0, 0.1624], ["Ba", "2c", 0, 0, 0.5], ["Br", "4i", 0.1554, 0, 0.5899], ["Br", "4i", 0.1704, 0, 0.075], ["Br", "4i", 0.4976, 0, 0.2745]], "relaxed_in": "r²SCAN+rVV10", "starting_structure": "a calculated one from the Alexandria database"}, "values": {"mean_charges_e": {"Cs": 0.77, "Rb": 0.82, "Ba": 1.38, "Br": -0.89}, "charges_of_unlike_sites_e": {"Br1": -0.87, "Br2": -0.87, "Br3": -0.92}, "mean_basin_volumes_Å3": {"Cs": 42.9, "Rb": 30.0, "Ba": 32.1, "Br": 48.5}}, "ground_state": {"method": "r²SCAN+rVV10", "program": "our DFT code", "energy_above_hull_meV_per_atom": 69, "magnetic_order": "none"}, "notes_on_the_results": {"notes": ["The remaining notes are on the crystal's structure and ground state.", "The ground state's Fermi level lies about 0.6 eV above a gap of about 4.7 eV, with 1 electron between them for every 12 atoms."]}, "run_times": {"this_property": ["Our DFT code, r²SCAN+rVV10 single point with Bader charges (12 atoms, 200 k-points): 33 s on 16 vCPUs (Intel Xeon)."]}}